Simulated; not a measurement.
{"formula": "FeGa3", "space_group": "P4_2/mnm", "property": "sound speeds, the Debye temperature, and rough estimates of the thermal conductivity", "method": {"name": "Christoffel's equation for sound, starting from the crystal as relaxed in LAK", "program": "VASP 6.6.1", "run_in": "LAK", "by_quantity": ["Debye temperature, longitudinal speed of sound, transverse speed of sound: LAK, from the elastic constants"], "in_general": "The elastic constants, from strained cells in the ground state's own method, give the speeds and the Debye temperature. Cahill's model gives the conductivity of a glass, and Slack's formula a rough one for the crystal, with no scattering calculated and the anharmonicity guessed from Poisson's ratio. In our test on 51 measured crystals, with r²SCAN's elastic constants, Slack's was typically off by a factor of 2.6, either way. The ground state's own program gives the stresses. Our own scripts fit the elastic constants to them, and apply the published formulas."}, "values": {"longitudinal_sound_speed_of_a_polycrystal_in_km/s": 5.57, "shear_sound_speed_of_a_polycrystal_in_km/s": 3.38, "Debye_mean_of_the_sound_speeds_in_km/s": 3.71, "highest_sound_speed_in_any_direction_in_km/s": 5.84, "lowest_sound_speed_in_any_direction_in_km/s": 2.85, "acoustic_impedance_of_a_polycrystal_in_MRayl": 37.9, "Debye_temperature_from_the_elastic_constants_in_K": 437, "least_lattice_thermal_conductivity_at_300_K_by_Cahill's_model_in_W/(m_K)": 0.95, "lattice_thermal_conductivity_at_300_K_by_Slack's_formula_in_W/(m_K)": 13.7}, "structure": {"cell": {"a": 6.267, "c": 6.585}, "sites": [["Fe", "4f", 0.1572, 0.1572, 0], ["Ga", "4c", 0, 0.5, 0], ["Ga", "8j", 0.3446, 0.3446, 0.2645]], "relaxed_in": "LAK", "starting_structure": "a measured one from the Crystallography Open Database"}, "notes_on_the_results": {"notes": ["Sound, from the elastic constants by VASP's LAK: in a polycrystal 5.57 km/s lengthwise and 3.38 in shear, from a bulk modulus of 108 GPa, a shear modulus of 77.6 GPa and a density of 6.81 g/cm³. Its acoustic impedance is 37.9 MRayl.", "The three waves' speeds in km/s are 5.44, 3.69 and 3.68 along a; 4.92, 3.69 and 3.69 along c. Over all directions they range from 2.85 to 5.84.", "Debye temperature: 437 K, from a mean speed of 3.71 km/s, which is over the single crystal's directions and weights the slowest waves most.", "Cahill's model gives 0.95 W/(m K) at 300 K for the conductivity that its lattice would have as a glass, which is roughly the least that it could have.", "Slack's formula gives 14 W/(m K) at 300 K, for 16 atoms in the primitive cell and a Grüneisen parameter of 1.32, which is only guessed from Poisson's ratio, 0.21. No scattering of phonons was calculated."]}, "run_times": {"this_calculation": ["The learned potential PET-OMat, finite-difference Hessian to precondition DFT's relaxation, 4 runs (16 atoms): 10 to 11 s each on 4 vCPUs (AMD EPYC), summing to 42 s.", "VASP, LAK relaxation in a fixed cell for the elastic constants, 2 runs (16 atoms, 200 k-points): 37 min (6 steps) and 2.0 h (11 steps) on 32 vCPUs.", "VASP, LAK relaxation in a fixed cell for the elastic constants, 2 runs (16 atoms, 200 k-points): 46 min (8 steps) and 75 min (7 steps) on 16 vCPUs (Intel Xeon).", "Together these used 116 vCPU-hours."]}}